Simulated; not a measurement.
{"formula": "YSc2Ag", "space_group": "P4mm", "property": "electric field gradients and quadrupole couplings", "method": {"name": "r²SCAN", "program": "dft", "known_error": "In our tests on 74 crystals, none a known magnet or with a U, 83 quadrupole couplings lay typically 10% from the measured ones, but small ones can be far off, and in four salts with nearly degenerate d orbitals Fe's Mössbauer splittings were mostly 1.6 to 3 times too large."}, "notes": ["The gradients are for atoms at rest. Vzz is the tensor's principal value of largest size. A coupling is the size of eQVzz/h, for the isotope's tabulated quadrupole moment Q (Stone, IAEA, INDC(NDS)-0833, 2021). A site's number counts its element's sites in the structure's order.", "The gradients are those of the magnetic state, whose order, uneven filling of the orbitals or slight distortion can give a site a gradient or an asymmetry that the structure's symmetry forbids. Where it makes a site's atoms differ, the largest is given. An NQR line leaves out the hyperfine field of that order, which would split it.", "The remaining notes are on the crystal's structure and ground state.", "r²SCAN can give a metal moments that are too large, or that the real one lacks, and can choose the wrong order."], "caution": "Some of these results are doubtful; see the notes after them.", "structure": {"cell": {"a": 3.467, "c": 8.205}, "sites": [["Y", "1a", 0, 0, 0], ["Sc", "1a", 0, 0, 0.4374], ["Sc", "1b", 0.5, 0.5, 0.7004], ["Ag", "1b", 0.5, 0.5, 0.2453]], "relaxed_in": "r²SCAN", "starting_structure": "a calculated one from the Alexandria database"}, "values": {"sites": {"Y": {"Vzz_1e21_V_per_m2": -3.2, "asymmetry": 0.0}, "Sc1": {"Vzz_1e21_V_per_m2": 1.03, "asymmetry": 0.0, "Vzz_axis": "along c", "isotope": "45Sc", "quadrupole_coupling_size_MHz": 5.47, "highest_NQR_line_MHz": 1.17}, "Sc2": {"Vzz_1e21_V_per_m2": -0.13, "asymmetry": 0.0, "Vzz_axis": "along c", "isotope": "45Sc", "quadrupole_coupling_size_MHz": 0.71, "highest_NQR_line_MHz": 0.152}, "Ag": {"Vzz_1e21_V_per_m2": -4.26, "asymmetry": 0.0}}}, "ground_state": {"method": "r²SCAN", "program": "dft", "energy_above_hull_meV_per_atom": 63, "magnetic_order": "ferromagnetic"}, "notes_on_the_results": {"notes": ["At Y and Ag, a coarser mesh of k-points may change the gradient by up to a quarter, or by 0.04 × 10²¹ V/m² where it is small."]}, "run_times": {"this_property": ["r²SCAN single point with electric field gradients, 2 runs (4 atoms, spin-polarised): 90 s (4,046 k-points) and 3.1 min (10,368 k-points) on 16 vCPUs (Intel Xeon)."]}}